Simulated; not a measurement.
{"formula": "Ti4FeNi", "space_group": "F-43m", "property": "magnetocrystalline anisotropy and orbital moments", "method": {"name": "r²SCAN with spin–orbit coupling, by second variation with a local stand-in for r²SCAN's exchange–correlation kernel in the spins' response", "program": "dft", "known_error": "We haven't tested its orbital moments against measurements."}, "notes": ["Orbital moments are means over a site's atoms, within atomic spheres, in second variation, and positive where parallel to the atom's spin.", "The finest k-mesh has 125 points, with 196 empty bands and a smearing of 0.1 eV.", "An element's sites are numbered as they come in the structure.", "The remaining notes are on the crystal's structure and ground state.", "r²SCAN puts the magnetic metals Cr, Fe and Co too low in energy beside many of their compounds, so one that has been made can seem unstable, most of all where that element is among its competing phases.", "r²SCAN can give a metal moments that are too large, or that the real one lacks, and can choose the wrong order."], "values": {"anisotropy_constant_MJ_per_m3": null, "orbital_moments_μB": {"spins along a": {"Ti1": -0.002, "Ti2": -0.004, "Ti3": -0.008, "Fe": 0.034}}}, "structure": {"cell": {"a": 11.3}, "sites": [["Ti", "16e", 0.1337, 0.1337, 0.1337], ["Ti", "24f", 0.305, 0, 0], ["Ti", "24g", 0.5643, 0.25, 0.25], ["Fe", "16e", 0.9174, 0.9174, 0.9174], ["Ni", "16e", 0.3484, 0.3484, 0.3484]], "relaxed_in": "r²SCAN", "starting_structure": "a calculated one from the Materials Project"}, "ground_state": {"method": "r²SCAN", "program": "dft", "energy_above_hull_meV_per_atom": 8, "magnetic_order": "ferrimagnetic"}, "notes_on_the_results": {"notes": ["Spin–orbit coupling is added to the collinear state by second variation. In r²SCAN the spin moments within atomic spheres are Ti1 0.27, Ti2 0.28, Ti3 0.52, Fe −2.16, Ni 0.10 μB.", "The crystal and its order are cubic, so to second order in the coupling no direction is favoured. The fourth-order constant that is left isn't calculated. In a metal it is usually some hundredths of a MJ/m³, but can be much more where an atom has a large orbital moment."]}, "run_times": {"this_property": ["r²SCAN single point with force-theorem magnetic anisotropy (24 atoms, 5×5×5 k-mesh, spin-polarised): 2.5 min on 16 vCPUs (Intel Xeon)."]}}